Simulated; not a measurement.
{"series": "Sc(N(CH3)2)* → Sc* + N(CH3)2*, on the clean faces of conductors", "what_changes": "the face", "about": "These values are gathered from the members' own records, and the series may have further members that aren't given here. A pair of members is compared in the methods that have both. The methods disagree on it if two put it in opposite orders, each by more than any stated margin, and it's otherwise too close to tell if one is within that margin. Signs are counted likewise. A percentage is null where the mean size is within the margin. Agreement between methods doesn't show that they're right.", "quantities": [{"quantity": "the reaction's energy, in eV", "methods_and_checks": ["Plane-wave PAW DFT. rev-vdW-DF2 made the structures and vibrations, from starts that learned potentials proposed, and r²SCAN+rVV10, optB88-vdW and RPBE are single points on those structures. optB88-vdW is close kin to rev-vdW-DF2, so their agreement shows little, and RPBE has no dispersion, so it binds large fragments too weakly. A star marks what is adsorbed. Each fragment is alone in its cell on a clean face, where a film that grows is crowded and rough. Energies are electronic, with no zero-point energy unless they say so. Against 9 binding energies of H, O and small molecules on Ru, Rh and Ir, derived from measurements, the mean absolute error was 0.33 eV (29% of the mean size) in rev-vdW-DF2, 0.49 (43%) in r²SCAN+rVV10, 0.33 (29%) in optB88-vdW and 0.29 (25%) in RPBE. In rev-vdW-DF2, all of them were too strong. RPBE's error is mostly that of NH₃ and two alkanes, which it binds too weakly or not at all. In rev-vdW-DF2, 7 differences between them of over 0.2 eV (0.61 on average) were 25% off, and 100% had the right sign. So rev-vdW-DF2 missed our pass mark (0.2 eV and 25%, with differences under 50% off and 85% right in sign). Trends between faces are barely tested. No measured case had a halogen, a precursor or a large ligand, or was on Mo or a compound. In all 26 whole reactions that were checked against tabulated enthalpies (of metal halides, carbonyls and RuO₄), all four methods put the way from the gaseous precursor to the film too far uphill, by a mean 1.6 to 1.9 eV a molecule (47% to 57% of the mean size). Their spread doesn't show this error, and how it's shared among the steps is unknown."], "members": [{"member": "Al₃Sc(111)", "rev-vdW-DF2": 0.91, "r²SCAN+rVV10": 1.03, "optB88-vdW": 0.91, "RPBE": 0.93}, {"member": "ScSi(010)", "rev-vdW-DF2": 0.86, "r²SCAN+rVV10": 1.01, "optB88-vdW": 0.84, "RPBE": 0.81}], "agreement": {"margin": 0.05, "all methods but RPBE": {"on_each_member's_sign": {"agree": 2, "disagree": 0}, "on_each_pair's_order": {"agree": 0, "disagree": 0, "too_close_to_tell": 1}}, "all methods": {"on_each_member's_sign": {"agree": 2, "disagree": 0}, "on_each_pair's_order": {"agree": 0, "disagree": 0, "too_close_to_tell": 1}}, "r²SCAN+rVV10 against rev-vdW-DF2": {"on_each_member's_sign": {"agree": 2, "disagree": 0}, "on_each_pair's_order": {"agree": 0, "disagree": 0, "too_close_to_tell": 1}, "mean_difference": 0.135, "mean_absolute_difference_as_percent_of_the_mean_size": 15.3, "mean_absolute_difference_in_changes_between_members_as_percent_of_their_mean_size": 60.0}, "optB88-vdW against rev-vdW-DF2": {"on_each_member's_sign": {"agree": 2, "disagree": 0}, "on_each_pair's_order": {"agree": 0, "disagree": 0, "too_close_to_tell": 1}, "mean_difference": -0.01, "mean_absolute_difference_as_percent_of_the_mean_size": 1.1, "mean_absolute_difference_in_changes_between_members_as_percent_of_their_mean_size": 40.0}, "RPBE against rev-vdW-DF2": {"on_each_member's_sign": {"agree": 2, "disagree": 0}, "on_each_pair's_order": {"agree": 0, "disagree": 0, "too_close_to_tell": 1}, "mean_difference": -0.015, "mean_absolute_difference_as_percent_of_the_mean_size": 4.0, "mean_absolute_difference_in_changes_between_members_as_percent_of_their_mean_size": 140.0}}}, {"quantity": "the barrier, as the rise from the reactants to the highest of them, the top and the products, in eV", "methods_and_checks": ["Plane-wave PAW DFT. rev-vdW-DF2 made the structures and vibrations, from starts that learned potentials proposed, and r²SCAN+rVV10, optB88-vdW and RPBE are single points on those structures. optB88-vdW is close kin to rev-vdW-DF2, so their agreement shows little, and RPBE has no dispersion, so it binds large fragments too weakly. A star marks what is adsorbed. Each fragment is alone in its cell on a clean face, where a film that grows is crowded and rough. Energies are electronic, with no zero-point energy unless they say so. Against 15 barriers of small molecules on Ru, Rh, Ir and NiAl, derived from measurements (three are those of functionals that match molecular beams, one of them RPBE), the mean absolute error was 0.41 eV (46% of the mean size) in rev-vdW-DF2, 0.50 (55%) in r²SCAN+rVV10, 0.35 (39%) in optB88-vdW and 0.16 (18%) in RPBE. On average rev-vdW-DF2 put the 7 from the gas 0.56 eV (77%) too low, the 5 splittings on the surface 0.29 eV (31%) too low and the 3 recombinations 0.28 eV (22%) too high. In rev-vdW-DF2, 29 differences between them of over 0.2 eV (0.87 on average) were 58% off, and 86% had the right sign. So rev-vdW-DF2 missed our pass mark (0.2 eV and 25%, with differences under 50% off and 85% right in sign). RPBE met it. Trends between faces are barely tested. No measured case had a halogen, a precursor or a large ligand, or was on Mo or a silicide. In all 26 whole reactions that were checked against tabulated enthalpies (of metal halides, carbonyls and RuO₄), all four methods put the way from the gaseous precursor to the film too far uphill, by a mean 1.6 to 1.9 eV a molecule (47% to 57% of the mean size). Their spread doesn't show this error, and how it's shared among the steps is unknown."], "members": [{"member": "Al₃Sc(111)", "rev-vdW-DF2": 1.26, "r²SCAN+rVV10": 1.46, "optB88-vdW": 1.25, "RPBE": 1.22}, {"member": "ScSi(010)", "note": "On the lowest proposed path DFT couldn't converge this step's saddle, so the barrier is only an estimate, which may be too high or too low.", "rev-vdW-DF2": 1.02, "r²SCAN+rVV10": 1.15, "optB88-vdW": 1.03, "RPBE": 1.13}], "agreement": {"margin": 0.05, "all methods but RPBE": {"on_each_member's_sign": {"agree": 2, "disagree": 0}, "on_each_pair's_order": {"agree": 1, "disagree": 0}}, "all methods": {"on_each_member's_sign": {"agree": 2, "disagree": 0}, "on_each_pair's_order": {"agree": 1, "disagree": 0}}, "r²SCAN+rVV10 against rev-vdW-DF2": {"on_each_member's_sign": {"agree": 2, "disagree": 0}, "on_each_pair's_order": {"agree": 1, "disagree": 0}, "mean_difference": 0.165, "mean_absolute_difference_as_percent_of_the_mean_size": 14.5, "mean_absolute_difference_in_changes_between_members_as_percent_of_their_mean_size": 29.2}, "optB88-vdW against rev-vdW-DF2": {"on_each_member's_sign": {"agree": 2, "disagree": 0}, "on_each_pair's_order": {"agree": 1, "disagree": 0}, "mean_difference": 0.0, "mean_absolute_difference_as_percent_of_the_mean_size": 0.9, "mean_absolute_difference_in_changes_between_members_as_percent_of_their_mean_size": 8.3}, "RPBE against rev-vdW-DF2": {"on_each_member's_sign": {"agree": 2, "disagree": 0}, "on_each_pair's_order": {"agree": 1, "disagree": 0}, "mean_difference": 0.035, "mean_absolute_difference_as_percent_of_the_mean_size": 6.6, "mean_absolute_difference_in_changes_between_members_as_percent_of_their_mean_size": 62.5}}}]}